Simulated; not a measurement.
{"formula": "Li6O(PO4)Cl", "space_group": "F-43m", "property": "spin–orbit splittings at the band edges", "method": {"name": "r²SCAN with spin–orbit coupling", "program": "dft", "known_error": "In our tests on 11 semiconductors with no atom heavier than tellurium, r²SCAN's split-off energies were typically 5% under the measured ones (in Carrier and Wei, arXiv:cond-mat/0403409), while its gaps are usually too narrow, and its spin splittings have had only one test against measurement (Sakano et al., arXiv:1205.3005)."}, "notes": ["The bands, and so the gap, were made self-consistent with spin–orbit coupling, with no atom moved.", "The remaining notes are on the crystal's structure and ground state.", "The gap in r²SCAN is typically 20 to 30% too narrow, by our tests."], "structure": {"cell": {"a": 8.207}, "sites": [["Li", "24f", 0.2334, 0, 0], ["P", "4c", 0.25, 0.25, 0.25], ["O", "4a", 0, 0, 0], ["O", "16e", 0.3586, 0.3586, 0.3586], ["Cl", "4d", 0.75, 0.75, 0.75]], "relaxed_in": "r²SCAN", "starting_structure": "a calculated one from the Materials Project"}, "values": {"r²SCAN_gap_without_the_coupling_eV": 6.31, "r²SCAN_gap_with_the_coupling_eV": 6.3, "valence_top_at": "Γ", "conduction_bottom_at": "Γ", "valence_split_off_energy_eV": 0.043, "valence_spin_splitting_meV": 0, "conduction_spin_splitting_meV": 0, "conduction_spin_splitting_coefficient_α_eV_Å": "under 0.05"}, "ground_state": {"method": "r²SCAN", "program": "dft", "energy_above_hull_meV_per_atom": 5, "magnetic_order": "none"}, "notes_on_the_results": {"notes": ["Without the coupling, the valence edge at Γ is a threefold level. With it, the edge there is fourfold, counting spins, and a twofold level lies 43 meV lower, which is the split-off energy.", "Without the coupling, the conduction edge isn't a threefold level that lies clear of the other bands, so it gets no split-off energy.", "Spins at the valence edge: the band's two branches lie within 1 meV of each other. At Γ the level is fourfold, or nearly, so no one linear coefficient describes it.", "Spins at the conduction edge: the band's two branches lie within 1 meV of each other. Near Γ they have no splitting that is linear in k, or one with a coefficient under 0.05 eV Å."]}, "run_times": {"this_property": ["r²SCAN+SOC single point with band energies (13 atoms, 4×4×4 k-mesh, with a search for the band edges over many further k-points): 9 s on 16 vCPUs (AMD EPYC)."]}}